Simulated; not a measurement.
{"formula": "Co6AlSi", "space_group": "P4/mmm", "property": "plasma frequency and Fermi velocity", "method": {"name": "r²SCAN", "program": "The DFT code and BoltzTraP2 26.3.1", "known_error": "In our tests on 28 metals, its plasma frequencies missed the measured ones by 13% in the median and were mostly too high, most of all in the magnets Fe and FeSn, at 1.7 and 2.6 times the measured."}, "notes": ["BoltzTraP2 interpolated the bands from 1404 irreducible k-points. The sums over the Fermi surface are at 300 K, without spin–orbit coupling. The plasma frequency is Drude's, unscreened. All electrons are taken to have one mean free path λ, which isn't calculated. Correlations that make electrons heavier are left out.", "These are the figures of the magnetic order that is given, and can change much with that order.", "The remaining notes are on the crystal's structure and ground state.", "r²SCAN puts the magnetic metals Cr, Fe and Co too low in energy beside many of their compounds, so one that has been made can seem unstable, most of all where that element is among its competing phases.", "r²SCAN can give a metal moments that are too large, or that the real one lacks, and can choose the wrong order."], "caution": "The crystal's structure or ground state is in some doubt; see the notes after the results.", "structure": {"cell": {"a": 3.954, "c": 5.614}, "sites": [["Co", "1a", 0, 0, 0], ["Co", "1d", 0.5, 0.5, 0.5], ["Co", "4i", 0, 0.5, 0.2419], ["Al", "1b", 0, 0, 0.5], ["Si", "1c", 0.5, 0.5, 0]], "relaxed_in": "r²SCAN", "starting_structure": "a calculated one from the Open Quantum Materials Database"}, "values": {"plasma_frequency_eV": 5.96, "rms_fermi_velocity_1e5_m_per_s": 6.07, "resistivity_times_mean_free_path_1e-16_ohm_m2": 10.9, "lowest_plasma_frequency_eV": 5.73, "highest_plasma_frequency_eV": 6.07, "resistivity_times_mean_free_path_along_best_axis_1e-16_ohm_m2": 10.6, "resistivity_times_mean_free_path_along_worst_axis_1e-16_ohm_m2": 11.7, "spin_polarisation_of_current_percent": 90}, "ground_state": {"method": "r²SCAN", "program": "dft", "energy_above_hull_meV_per_atom": 18, "magnetic_order": "ferromagnetic"}, "notes_on_the_results": {"notes": ["The plasma frequency is 6.07 eV in the ab plane and 5.73 along c, with a root mean square of 5.96.", "The resistivity times λ is 10.6 × 10⁻¹⁶ Ω m² in the ab plane and 11.7 along c, with a harmonic mean of 10.9.", "The mean plasma frequency is 5.81 eV for the majority spin and 1.35 eV for the minority spin, which add in squares. In these sums the two spins have 0.16 and 0.25 states per eV and atom, with root-mean-square velocities of 9.43 and 1.77 × 10⁵ m/s. With one relaxation time, the current's spin polarisation is 90%, in favour of the majority spin.", "The remaining notes are on the crystal's structure and ground state.", "Another structure of this formula, one built by analogy with a form of Ni₆AlSi, in space group P4/mmm too but with its atoms arranged differently, lies 8 meV per atom below the crystal."]}, "run_times": {"this_property": ["r²SCAN single point with band energies, 9 runs (8 atoms, 972 k-points, spin-polarised): from 12 s (bands at 90 k-points) to 25 s (bands at 540 k-points) on 16 vCPUs (AMD EPYC), summing to 2.7 min.", "BoltzTraP2, band interpolation and Boltzmann transport, 4 runs (8 atoms, 17 bands): from 35 s (90 irreducible k-points) to 54 s (1,404 irreducible k-points) on 4 vCPUs (AMD EPYC), summing to 2.8 min.", "Together these used 54 vCPU-minutes."]}}